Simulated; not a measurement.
{"formula": "FeAl", "space_group": "P2_1/m", "property": "plasma frequency and Fermi velocity", "method": {"name": "r²SCAN", "program": "The DFT code and BoltzTraP2 26.3.1", "known_error": "In our tests on 28 metals, its plasma frequencies missed the measured ones by 13% in the median and were mostly too high, most of all in the magnets Fe and FeSn, at 1.7 and 2.6 times the measured."}, "notes": ["BoltzTraP2 interpolated the bands from 728 irreducible k-points. The sums over the Fermi surface are at 300 K, without spin–orbit coupling. The plasma frequency is Drude's, unscreened. All electrons are taken to have one mean free path λ, which isn't calculated. Correlations that make electrons heavier are left out.", "These are the figures of the magnetic order that is given, and can change much with that order.", "The remaining notes are on the crystal's structure and ground state.", "r²SCAN puts the magnetic metals Cr, Fe and Co too low in energy beside many of their compounds, so one that has been made can seem unstable, most of all where that element is among its competing phases.", "r²SCAN can give a metal moments that are too large, or that the real one lacks, and can choose the wrong order."], "caution": "The crystal's structure or ground state is in some doubt; see the notes after the results.", "values": {"plasma_frequency_eV": 2.82, "rms_fermi_velocity_1e5_m_per_s": 2.68, "resistivity_times_mean_free_path_1e-16_ohm_m2": 17.9, "lowest_plasma_frequency_eV": 2.01, "highest_plasma_frequency_eV": 3.55, "resistivity_times_mean_free_path_along_best_axis_1e-16_ohm_m2": 11.9, "resistivity_times_mean_free_path_along_worst_axis_1e-16_ohm_m2": 32.2}, "structure": {"cell": {"a": 4.837, "b": 4.186, "c": 5.065, "beta": 97.42}, "sites": [["Fe", "2e", 0.0867, 0.25, 0.4138], ["Fe", "2e", 0.6212, 0.25, 0.1645], ["Al", "2e", 0.1365, 0.25, 0.9191], ["Al", "2e", 0.6048, 0.25, 0.6593]], "relaxed_in": "r²SCAN", "starting_structure": "a calculated one from the Alexandria database"}, "ground_state": {"method": "r²SCAN", "program": "dft", "energy_above_hull_meV_per_atom": 24, "magnetic_order": "antiferromagnetic"}, "notes_on_the_results": {"notes": ["The plasma frequency is 3.55 eV along b, 2.70 at 11° from the normal to the ab plane and 2.01 at 11° from a, with a root mean square of 2.82. On their own k-mesh, these sums have 0.54 states per eV and atom at the Fermi level.", "The resistivity times λ is 11.9 × 10⁻¹⁶ Ω m² along b, 19.1 at 7° from the normal to the ab plane and 32.2 at 7° from a, with a harmonic mean of 17.9.", "The remaining notes are on the crystal's structure and ground state.", "The crystal's relaxation began in space group P2_13 with 8 atoms in the primitive cell, and didn't keep that symmetry.", "Another structure of this formula, one built by analogy with a form of FeGa, in space group R-3m, lies 13 meV per atom below the crystal.", "Against the structure on which the magnetic orders were first compared, the lowest one's relaxation strains the crystal by up to 11.9% and shifts atoms by up to 0.59 Å."]}, "run_times": {"this_property": ["r²SCAN single point with band energies, 6 runs (16 atoms, 420 k-points, spin-polarised): from 28 s (bands at 276 k-points) to 56 s (bands at 320 k-points) on 16 vCPUs, summing to 3.7 min.", "BoltzTraP2, band interpolation and Boltzmann transport, 3 runs (16 atoms): from 5 s (14 bands, 109 irreducible k-points) to 7 s (14 bands, 728 irreducible k-points) on 4 vCPUs (AMD EPYC), summing to 18 s.", "Together these used 60 vCPU-minutes."]}}